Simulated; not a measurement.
{"formula": "BaTiO3", "space_group": "P4mm", "property": "point defect", "of": {"defect": "Hf on Ba's site"}, "method": {"name": "HSE06 supercell at one k-point, with the atoms relaxed from where r²SCAN left them after a search in PBEsol, and corrected for its size, with r²SCAN's changes of energy in a larger supercell of 130 atoms", "program": "VASP 6.6.1, with our DFT code for the band gap and the permittivities, and pydefect 0.10.1 for the correction", "known_error": "Twelve levels of V to Ni in five semiconductors, none an oxide or halide, lay 0.2 eV too near the valence band on average and up to 0.75; those tests had no larger supercell, no relaxation in the hybrid and no 4d or 5d guest. This method failed a later check on impurities of many sorts, though it would have passed without the cases in Ge. It missed 11 of 52 measured levels, and we allowed at most a fifth. With each missed one put at a band edge, it was off by 17% of the gap on average, and a guess of mid-gap by 24%. That leaves out 54 more, which it hadn't settled or hadn't been run for. Of the 33 in hosts other than Ge it missed 2, and was off by 9%, against that guess's 24%."}, "notes": ["Charges from +2 to 0 were calculated, in a supercell of 60 atoms whose images lie 9.8 Å apart. There, at one mean-value k-point, away from Γ, VASP relaxed 14 defect structures with PBEsol, and then, with r²SCAN, the best at each charge that the defect held. A relaxation stops, often at its first step in the second functional, once it is predicted to gain under 4 meV more in the first or 8 meV in the second, and that gain is counted. One that runs out of steps may have up to 50 meV left. The size correction (after Kumagai and Oba) uses a static permittivity taken as 21 to over 200 by axis. In our DFT code's perturbation theory with r²SCAN a polar vibration is imaginary, at 129i cm⁻¹, so the crystal has no static permittivity of its own, and that vibration is taken as real and very soft.", "Where Hf has a partly filled d or f shell, its levels are less sure, since its starting structures and spins come from semilocal functionals, and a hybrid too can misplace such a shell.", "Each charge's spin was chosen at a k-point that splits degenerate levels, and in PBEsol unless another came close there, so a higher one may be the true one. Only the nearest neighbours are listed, so longer bonds may be left out.", "In such a compound of Ti, HSE06's gap may be too wide as well as too narrow, and the levels' depths err with it.", "Spin–orbit coupling is left out, though it is strong in the 5d shell of Hf, so any level or spin that involves that shell is less sure.", "The remaining notes are on the crystal's structure and ground state.", "The gap in r²SCAN is typically 20 to 30% too narrow, by our tests."], "caution": "Some of these results are doubtful; see the notes after them.", "structure": {"cell": {"a": 3.972, "c": 4.113}, "sites": [["Ba", "1a", 0, 0, 0], ["Ti", "1b", 0.5, 0.5, 0.4819], ["O", "1b", 0.5, 0.5, 0.0391], ["O", "2c", 0.5, 0, 0.5222]], "relaxed_in": "r²SCAN", "starting_structure": "a measured one from the Crystallography Open Database"}, "values": {"host_band_gap_eV": 3.35, "stable_charges": [2, 1, 0], "further_charges_may_be_stable": true, "transition_levels": [{"charges": "+2/+1", "above_valence_band_eV": 3.26, "below_conduction_band_eV": 0.09}, {"charges": "+1/0", "above_valence_band_eV": null, "below_conduction_band_eV": null}]}, "ground_state": {"method": "r²SCAN", "program": "our DFT code", "energy_above_hull_meV_per_atom": 0, "magnetic_order": "none"}, "notes_on_the_results": {"notes": ["By its imaginary polar vibration the perfect crystal would distort at 0 K, and these numbers are for the undistorted form.", "VASP then relaxed the perfect cell and two of the defect's structures in HSE06, on the same lattice. The perfect cell's atoms moved by up to 0.02 Å, which gained 0.09 eV, and the defect's structures were given the same moves beforehand. The valence-band top is the perfect cell's highest level, moved by r²SCAN's step from its k-point to the true top. The gap of 3.35 eV is HSE06's by our DFT code on r²SCAN's structure, plus the 0.04 eV by which relaxing widened it at the cell's k-point.", "With r²SCAN, VASP also relaxed the states that are stable or nearly so in a larger supercell, of 130 atoms whose images lie 12.6 Å apart, and corrected them likewise. That changed their energies by 0.00 eV at +2. HSE06 wasn't run in that cell, and its energies at those charges are given the same changes.", "As the Fermi level rises through the gap, the defect's charge goes from +2 to +1, then 0. (+2/+1) lies 3.26 eV above the valence-band top and 0.09 eV below the conduction-band bottom. (+1/0) isn't settled: at a charge of 0, a further electron may well be held like the one before it, but this method can't show by how much. It isn't known whether the defect can turn negative.", "Counting from the valence-band top, the study from r²SCAN's energies, in HSE06's gap of 3.31 eV on r²SCAN's structure, has (+2/+1) shallow, under 0.01 eV from the conduction-band bottom by a hydrogen-like model; (+1/0) shallow, under 0.01 eV from the conduction-band bottom by a hydrogen-like model.", "At a charge of +2, it has 6 O at 2.00 to 2.45 Å, where Ba had 12 O at 2.78 to 2.94 Å (of which 6 O are now 3.09 to 3.78 Å away), and lies 0.9 Å off the site. At a charge of +1, with one unpaired electron and 78% of the atoms' spin on one Ti, it has 6 O at 2.00 to 2.53 Å, where Ba had 12 O at 2.78 to 2.94 Å (of which 6 O are now 3.07 to 3.79 Å away), and lies 0.9 Å off the site.", "The defect's own relaxation in HSE06 gained 0.07 eV at +2 and 0.22 eV at +1.", "Another form of this crystal is 2 meV per atom lower, so this one may be unstable to a distortion that this supercell can't hold.", "The functionals r²SCAN, HSE06 and DD-RSH-CAM agree that this defect can turn positive (a donor level), and that it is stable at a charge of +2, +1 and 0. A level counts here however deep it is, and needn't dope the crystal. Further charges may be stable in each. The one level that can be compared is (+2/+1): r²SCAN, HSE06 and DD-RSH-CAM put it 100%, 97% and 77% of the way up their gaps, and differ by 23% of the gap. In r²SCAN it is taken as shallow, with a hydrogen-like model's depth. Levels that aren't settled in HSE06 or DD-RSH-CAM are left out of this comparison, and the functionals may differ more on those. These results aren't independent: each hybrid starts from r²SCAN's structures and spins and tries no other charge, and r²SCAN takes HSE06's band edges.", "Across a series of dopants on Ba's site in this crystal, r²SCAN, HSE06 and DD-RSH-CAM mostly agree on the trend of the levels that all three give as values. Among 9 dopants, 15 pairs of those levels have the same charges and lie at least 5% of the gap apart in some functional, and all three put 12 of these pairs in the same order. That leaves out any level that one of them doesn't settle, on which they may agree less. On whether a dopant can turn positive, negative, both or neither anywhere in the gap, they agree for 7 of the 7 whose stable charges all three give."]}, "run_times": {"this_property": ["Our DFT code, r²SCAN single point (5 atoms, 128 k-points): 5 s on 4 vCPUs (AMD EPYC).", "Our DFT code, HSE06 single point (5 atoms, 128 k-points): 11 s on 16 vCPUs (AMD EPYC).", "Our DFT code, r²SCAN single point with band energies (5 atoms, 250 k-points, bands at 4 k-points): 5 s on 4 vCPUs (AMD EPYC).", "Our DFT code, r²SCAN DFPT Γ-point phonons, permittivity and Born charges with their ground state (5 atoms, 250 k-points, further k-points of its own for the field's response): 31 s on 4 vCPUs (Intel Xeon).", "pydefect, finite-size charge corrections, 17 runs: 2 to 8 s each on 4 vCPUs (AMD EPYC), summing to 62 s.", "Its runs, timed or not, include those on the perfect crystal, and the semilocal search for the defect's structures."]}}